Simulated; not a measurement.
{"formula": "Y3RhIn2Al3", "space_group": "P-62m", "property": "electric field gradients and quadrupole couplings", "method": {"name": "r²SCAN", "program": "dft", "known_error": "In our tests on 74 crystals, 83 quadrupole couplings of various elements lay typically 10% from the measured ones, and within 25% four times in five, though small ones can be far off."}, "notes": ["The gradients are for atoms at rest. Vzz is the tensor's principal value of largest size. A coupling is the size of eQVzz/h, for the isotope's tabulated quadrupole moment Q (Stone, IAEA, INDC(NDS)-0833, 2021).", "Spin–orbit coupling is left out, which can move the gradients at and beside In. In our tests it moved some heavy elements' by next to nothing, and Bi's in Bi₂Se₃ by over half."], "caution": "Some of these results are doubtful; see the notes after them.", "structure": {"cell": {"a": 7.158, "c": 4.423}, "sites": [["Y", "3f", 0.3998, 0, 0], ["Rh", "1a", 0, 0, 0], ["In", "2d", "1/3", "2/3", 0.5], ["Al", "3g", 0.779, 0, 0.5]], "relaxed_in": "r²SCAN", "starting_structure": "a calculated one from the Alexandria database"}, "values": {"sites": {"Y": {"Vzz_1e21_V_per_m2": -3.11, "asymmetry": 0.83}, "Rh": {"Vzz_1e21_V_per_m2": -2.39, "asymmetry": 0.0}, "In": {"Vzz_1e21_V_per_m2": -13.4, "asymmetry": 0.0, "isotope": "115In", "quadrupole_coupling_size_MHz": 249, "highest_NQR_line_MHz": 41.6}, "Al": {"Vzz_1e21_V_per_m2": -2.08, "asymmetry": 0.04, "Vzz_axis": "along c", "isotope": "27Al", "quadrupole_coupling_size_MHz": 7.39, "highest_NQR_line_MHz": 2.22}}}, "ground_state": {"method": "r²SCAN", "program": "dft", "energy_above_hull_meV_per_atom": 15, "magnetic_order": "none"}, "notes_on_the_results": {"notes": ["By Löwdin's projections, Al's p orbital along the axis of Vzz holds 0.91 electrons, and the two across it 0.70 each on average. These counts move charge from anions to cations, so they compare only between sites with like neighbours, and to about 0.03 electron. In our tests such counts followed large changes of a gradient, but not always those of about 10%.", "At Y, Rh and In, a coarser mesh of k-points may change the gradient by up to a quarter, or by 0.04 × 10²¹ V/m² where it is small.", "Where the asymmetry is near 1, Vzz's sign and axis say little."]}, "run_times": {"this_property": ["r²SCAN single point with electric field gradients (9 atoms, 2,736 k-points): 14 s on 16 vCPUs (AMD EPYC).", "r²SCAN single point with electric field gradients (9 atoms, 1,215 k-points): 28 s on 4 vCPUs (AMD EPYC).", "r²SCAN single point (9 atoms, 539 k-points): 18 s on 4 vCPUs (AMD EPYC).", "Together these used 6.8 vCPU-minutes."]}}